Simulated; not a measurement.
{"formula": "MoCo2Ir", "space_group": "Amm2", "property": "magnetic moments under pressure", "method": {"name": "r²SCAN, from cells of slightly less and more volume with the shape and atoms relaxed, at 0 K", "program": "dft", "known_error": "In our tests of r²SCAN on three strongly magnetic metals, the net moment's fall with pressure was within 12% of the measured one in two of them, but three times too small in YFe₂, and in 29 crystals whose d ln m/d ln V was 1 or more, another meta-GGA found no magnetic order in half, and typically differed by a factor of two in the rest."}, "notes": ["The values leave out spin–orbit coupling.", "The remaining notes are on the crystal's structure and ground state.", "r²SCAN puts the magnetic metals Cr, Fe and Co too low in energy beside many of their compounds, so one that has been made can seem unstable, most of all where that element is among its competing phases.", "r²SCAN can give a metal moments that are too large, or that the real one lacks, and can choose the wrong order."], "structure": {"cell": {"a": 4.208, "b": 5.314, "c": 9.093}, "sites": [["Mo", "2a", 0, 0, 0], ["Mo", "2b", 0.5, 0, 0.3371], ["Co", "2a", 0, 0, 0.504], ["Co", "2b", 0.5, 0, 0.838], ["Co", "4d", 0, 0.2462, 0.7572], ["Ir", "4e", 0.5, 0.2429, 0.5902]], "relaxed_in": "r²SCAN", "starting_structure": "a calculated one from the Open Quantum Materials Database"}, "values": {"log_moment_slope_with_log_volume": 2.37, "hydrostatic_bulk_modulus_GPa": 260}, "ground_state": {"method": "r²SCAN", "program": "dft", "energy_above_hull_meV_per_atom": 107, "magnetic_order": "antiferromagnetic"}, "notes_on_the_results": {"notes": ["With 2% less and more volume (steps of 0.02 in ln V), and the shape and atoms relaxed, in the same magnetic order, the pressure changes by +5.45 and −4.95 GPa, which is a bulk modulus of 260 GPa. Each 1% of volume changes a by 0.33%, b by 0.33% and c by 0.34%.", "The integral of the spin density's size, which is 0.82 μB per atom, changes by −4.86% when squeezed and by +4.63% when stretched, so d ln m/d ln V is 2.37."]}, "run_times": {"this_property": ["r²SCAN relaxation in a fixed cell, 6 runs (16 atoms, 432 k-points, spin-polarised): from 66 s (2 steps) to 2.1 min (4 steps) on 16 vCPUs (Intel Xeon), summing to 10 min."]}}